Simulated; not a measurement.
{"material": "amorphous Ga₀.₈Ta₀.₂O₁.₇ on InAs", "family": "amorphous insulators on silicon, germanium and other cubic channels", "design": {"channel": "InAs", "host": "Ga", "guest": "Ta", "share": 0.2, "nitrogen": 0}, "what": "one cell of amorphous Ga₀.₈Ta₀.₂O₁.₇", "formula": "Ga35Ta9O75", "method": "Quenched from the melt with the learned potential PET-MAD, which also gave the vibrations, and relaxed with its cell in r²SCAN (our DFT code). The gap with vibrations is from one snapshot, so its difference from the gap at rest is noisy. A gap is at Γ. It passes over one filled level for every 20 anions, and up to as many empty ones that are spread over fewer than ten atoms. The optical permittivity is from r²SCAN in VASP.", "check_against_measurements": {"summary": "This method failed its check, against internal photoemission from one group on 12 channels and photoemission from seven groups on silicon. Between channels, a change in the insulator's conduction edge over the channel's valence edge was 0.68 eV off (root mean square), where 0.5 was allowed and predicting no change gives 0.70. A change of insulator was 0.69 eV off for electrons, against 0.64, and 0.87 for holes, against 0.92. Without silica, both were about twice as far off as predicting no change. Against internal photoemission, the conduction edges of insulators other than silica lay 0.5 eV too low on silicon, on average, and 0.5 eV too high on germanium. Barriers for holes were 0.7 eV too high on average, and Al₂O₃'s and HfO₂'s on silicon 0.9 to 2.3 eV too high. Nine of the alloy channels weren't compared, SiGe among them. The channel's gap, which the barrier for electrons subtracts, is unchecked, as are the density, the permittivity and the bonds.", "properties": {}}, "caveats": ["By our own rule, a cell is partly crystallised if its cations' strongest Bragg peak is over half a perfect crystal's. Glassy ones have 0.15 to 0.4 of it, and some lie between.", "The hybrid's gaps of these glasses can miss those of real films by about 2 eV either way. Silica's is 9.9 eV against a measured 8.9 (Afanas'ev and Stesmans, 2000)."], "quench_ps": 14.7, "partly_crystallised": false, "density_g_cm3": 5.431, "optical_permittivity_zz": 3.311, "gap_ev": {"r2scan": 3.206, "hse06": 4.356, "dielectric_dependent_pbe0": 5.627, "dielectric_dependent_pbe0_with_vibrations": 5.402}, "cations": {"Ga": {"anions_around": 4.343, "median_bond_angstrom": 1.879}, "Ta": {"anions_around": 5.556, "median_bond_angstrom": 1.959}}, "largest_force_left_ev_angstrom": 0.227, "structure_from_learned_potential": {"lattice_angstrom": [[11.747, 0.0, 0.0], [0.0, 11.747, 0.0], [0.0, 0.0, 11.747]], "sites_fractional": [["O", 0.522, 0.1227, 0.9145], ["Ga", 0.4053, 0.6472, 0.7082], ["O", 0.9555, 0.9091, 0.952], ["O", 0.3639, 0.7039, 0.0613], ["Ga", 0.6969, 0.1711, 0.1918], ["O", 0.9129, 0.5222, 0.6809], ["Ga", 0.9703, 0.4522, 0.955], ["O", 0.6806, 0.8008, 0.3201], ["O", 0.3258, 0.7221, 0.6003], ["Ga", 0.7652, 0.8579, 0.6541], ["O", 0.3889, 0.9212, 0.9531], ["O", 0.9394, 0.1539, 0.9865], ["O", 0.5252, 0.3908, 0.4811], ["O", 0.2608, 0.929, 0.5043], ["O", 0.0184, 0.1271, 0.7578], ["O", 0.7287, 0.3123, 0.2523], ["O", 0.9913, 0.5936, 0.4571], ["O", 0.9982, 0.7902, 0.1557], ["Ga", 0.5719, 0.6753, 0.3714], ["Ga", 0.0349, 0.2163, 0.4993], ["O", 0.287, 0.1223, 0.776], ["O", 0.4131, 0.2592, 0.6507], ["O", 0.149, 0.7917, 0.3583], ["O", 0.7727, 0.9681, 0.5384], ["O", 0.4175, 0.1526, 0.4226], ["Ga", 0.2609, 0.2262, 0.6568], ["Ta", 0.5012, 0.2437, 0.5246], ["O", 0.8841, 0.2088, 0.5876], ["Ga", 0.9185, 0.2095, 0.8431], ["Ga", 0.3664, 0.1802, 0.9081], ["O", 0.8123, 0.4677, 0.9138], ["Ga", 0.6229, 0.7441, 0.8433], ["O", 0.1515, 0.412, 0.3314], ["Ga", 0.1264, 0.9339, 0.5897], ["Ga", 0.7836, 0.5003, 0.7607], ["O", 0.3592, 0.1178, 0.0544], ["O", 0.9852, 0.2478, 0.3436], ["Ga", 0.4823, 0.0565, 0.3047], ["O", 0.9055, 0.8828, 0.3583], ["Ta", 0.7419, 0.4732, 0.2417], ["O", 0.5555, 0.6678, 0.2044], ["O", 0.1126, 0.028, 0.3469], ["O", 0.1801, 0.2413, 0.9278], ["Ga", 0.581, 0.5019, 0.5794], ["O", 0.1205, 0.4995, 0.894], ["Ta", 0.2864, 0.7535, 0.452], ["O", 0.0199, 0.356, 0.0836], ["Ga", 0.0929, 0.8883, 0.0287], ["O", 0.7316, 0.1314, 0.0388], ["Ga", 0.2386, 0.5308, 0.264], ["Ga", 0.0273, 0.3755, 0.2444], ["O", 0.7043, 0.4154, 0.6484], ["O", 0.3314, 0.0266, 0.2765], ["O", 0.1167, 0.5628, 0.6485], ["O", 0.1471, 0.1776, 0.1733], ["Ga", 0.26, 0.0638, 0.4155], ["Ga", 0.4901, 0.4328, 0.8514], ["O", 0.959, 0.5993, 0.0134], ["O", 0.5854, 0.9867, 0.3928], ["O", 0.6653, 0.4756, 0.1068], ["O", 0.2417, 0.5928, 0.4187], ["O", 0.6708, 0.598, 0.8044], ["Ga", 0.7488, 0.2638, 0.6463], ["Ta", 0.9593, 0.6334, 0.1623], ["O", 0.9754, 0.3527, 0.8234], ["O", 0.795, 0.6491, 0.1868], ["O", 0.3681, 0.3416, 0.8878], ["Ta", 0.6685, 0.7878, 0.1426], ["O", 0.9109, 0.4816, 0.2477], ["O", 0.1328, 0.9321, 0.7485], ["Ga", 0.9122, 0.0613, 0.6397], ["Ga", 0.2457, 0.0515, 0.1375], ["Ga", 0.9992, 0.863, 0.8087], ["O", 0.7693, 0.1945, 0.7925], ["O", 0.8237, 0.7262, 0.597], ["O", 0.618, 0.3506, 0.8761], ["O", 0.1904, 0.3518, 0.7148], ["O", 0.4727, 0.5051, 0.7068], ["O", 0.3654, 0.4936, 0.1944], ["Ga", 0.8641, 0.015, 0.0471], ["Ga", 0.0421, 0.4199, 0.6895], ["O", 0.2026, 0.181, 0.5162], ["Ga", 0.4921, 0.0222, 0.0402], ["Ta", 0.3354, 0.7763, 0.93], ["O", 0.9662, 0.0163, 0.172], ["O", 0.7793, 0.8945, 0.1068], ["O", 0.4189, 0.7527, 0.3752], ["Ta", 0.0468, 0.8847, 0.2846], ["O", 0.0286, 0.0501, 0.5388], ["O", 0.1473, 0.0359, 0.983], ["O", 0.8896, 0.9323, 0.7208], ["O", 0.6385, 0.1856, 0.5722], ["O", 0.0647, 0.7936, 0.5682], ["O", 0.6658, 0.7084, 0.9949], ["O", 0.467, 0.7425, 0.8206], ["O", 0.0501, 0.3691, 0.5396], ["Ga", 0.6743, 0.5411, 0.9659], ["Ga", 0.6564, 0.205, 0.913], ["Ga", 0.0246, 0.126, 0.2607], ["Ga", 0.0782, 0.209, 0.0366], ["O", 0.1085, 0.5869, 0.1992], ["O", 0.0048, 0.7115, 0.7746], ["O", 0.7724, 0.0726, 0.2914], ["O", 0.2872, 0.6445, 0.8171], ["O", 0.5477, 0.122, 0.1808], ["O", 0.6638, 0.5378, 0.3594], ["O", 0.6665, 0.8654, 0.7667], ["Ga", 0.4559, 0.5852, 0.1126], ["Ga", 0.1487, 0.07, 0.8315], ["O", 0.5079, 0.5393, 0.9668], ["O", 0.17, 0.7882, 0.9341], ["Ga", 0.1155, 0.4978, 0.4662], ["Ta", 0.9709, 0.6666, 0.5968], ["Ga", 0.2162, 0.3788, 0.8679], ["Ga", 0.1357, 0.6299, 0.8016], ["O", 0.5603, 0.6445, 0.5294], ["Ta", 0.7415, 0.946, 0.3809], ["O", 0.1732, 0.913, 0.1599], ["O", 0.5539, 0.8954, 0.113]]}, "structure_after_r2scan": {"lattice_angstrom": [[11.662, 0.359, 0.129], [0.359, 11.862, 0.288], [0.129, 0.288, 11.665]], "sites_fractional": [["O", 0.5169, 0.1222, 0.9064], ["Ga", 0.4077, 0.6435, 0.7147], ["O", 0.9372, 0.9237, 0.9479], ["O", 0.3581, 0.7097, 0.0636], ["Ga", 0.6988, 0.1802, 0.2362], ["O", 0.911, 0.5264, 0.6762], ["Ga", 0.9701, 0.4514, 0.9565], ["O", 0.6656, 0.8007, 0.3208], ["O", 0.3132, 0.7002, 0.6053], ["Ga", 0.7544, 0.8698, 0.6361], ["O", 0.3664, 0.9196, 0.9185], ["O", 0.9237, 0.1637, 0.9994], ["O", 0.5509, 0.3961, 0.4833], ["O", 0.2559, 0.9105, 0.4999], ["O", 0.0172, 0.1314, 0.767], ["O", 0.7525, 0.3211, 0.262], ["O", 0.9926, 0.5945, 0.4511], ["O", 0.0094, 0.7887, 0.1433], ["Ga", 0.5771, 0.6782, 0.3842], ["Ga", 0.0333, 0.2172, 0.4979], ["O", 0.2883, 0.127, 0.7772], ["O", 0.401, 0.2761, 0.5978], ["O", 0.1636, 0.7699, 0.3394], ["O", 0.7297, 0.9429, 0.4952], ["O", 0.4344, 0.0956, 0.4703], ["Ga", 0.2674, 0.2284, 0.6488], ["Ta", 0.5191, 0.2461, 0.4931], ["O", 0.8815, 0.2177, 0.5945], ["Ga", 0.9114, 0.2165, 0.8525], ["Ga", 0.3528, 0.1849, 0.9177], ["O", 0.8128, 0.4709, 0.9175], ["Ga", 0.6184, 0.7452, 0.8336], ["O", 0.1573, 0.4052, 0.3226], ["Ga", 0.1138, 0.9261, 0.5755], ["Ga", 0.7849, 0.5013, 0.7618], ["O", 0.3637, 0.0972, 0.0598], ["O", 0.9901, 0.2457, 0.3449], ["Ga", 0.4836, 0.0817, 0.3177], ["O", 0.912, 0.8636, 0.3473], ["Ta", 0.7546, 0.4786, 0.2475], ["O", 0.5548, 0.6799, 0.2018], ["O", 0.0977, 0.0084, 0.3453], ["O", 0.1987, 0.2508, 0.9544], ["Ga", 0.581, 0.4969, 0.5896], ["O", 0.1162, 0.497, 0.8899], ["Ta", 0.2816, 0.7349, 0.4542], ["O", 0.0186, 0.3505, 0.0794], ["Ga", 0.0793, 0.9096, 0.0306], ["O", 0.7126, 0.1342, 0.0705], ["Ga", 0.246, 0.5252, 0.262], ["Ga", 0.0369, 0.3613, 0.2376], ["O", 0.706, 0.4138, 0.6636], ["O", 0.3342, 0.0517, 0.2892], ["O", 0.115, 0.5597, 0.6493], ["O", 0.1262, 0.1656, 0.1793], ["Ga", 0.283, 0.0555, 0.4432], ["Ga", 0.493, 0.4325, 0.866], ["O", 0.9586, 0.6006, 0.007], ["O", 0.6233, 0.0273, 0.2745], ["O", 0.667, 0.4915, 0.1195], ["O", 0.2443, 0.5753, 0.4194], ["O", 0.6659, 0.5987, 0.8013], ["Ga", 0.7405, 0.2622, 0.6571], ["Ta", 0.9693, 0.6353, 0.1535], ["O", 0.973, 0.3529, 0.8247], ["O", 0.8006, 0.6593, 0.1824], ["O", 0.3727, 0.3422, 0.8839], ["Ta", 0.6678, 0.7801, 0.1363], ["O", 0.9241, 0.4847, 0.2427], ["O", 0.1202, 0.9294, 0.7366], ["Ga", 0.9225, 0.0759, 0.6586], ["Ga", 0.2452, 0.0542, 0.1577], ["Ga", 0.9851, 0.8646, 0.8099], ["O", 0.7647, 0.1897, 0.8056], ["O", 0.8265, 0.7367, 0.5925], ["O", 0.6204, 0.349, 0.9068], ["O", 0.1885, 0.3455, 0.7181], ["O", 0.4726, 0.4992, 0.7173], ["O", 0.384, 0.495, 0.2049], ["Ga", 0.8479, 0.0208, 0.0616], ["Ga", 0.0416, 0.4182, 0.6879], ["O", 0.1983, 0.1681, 0.5233], ["Ga", 0.4735, 0.9937, 0.9933], ["Ta", 0.318, 0.7728, 0.9259], ["O", 0.9776, 0.004, 0.1546], ["O", 0.7757, 0.8999, 0.1517], ["O", 0.4188, 0.7396, 0.3817], ["Ta", 0.0617, 0.8755, 0.2743], ["O", 0.0182, 0.0527, 0.5362], ["O", 0.1368, 0.0469, 0.9708], ["O", 0.878, 0.9378, 0.7047], ["O", 0.6384, 0.1865, 0.5821], ["O", 0.0733, 0.7844, 0.551], ["O", 0.6743, 0.7097, 0.9868], ["O", 0.4604, 0.7413, 0.817], ["O", 0.053, 0.3664, 0.539], ["Ga", 0.6746, 0.5435, 0.9688], ["Ga", 0.6487, 0.1995, 0.9322], ["Ga", 0.9892, 0.1105, 0.2711], ["Ga", 0.0743, 0.1963, 0.0329], ["O", 0.1216, 0.5843, 0.184], ["O", 0.0015, 0.7176, 0.7683], ["O", 0.8247, 0.0858, 0.297], ["O", 0.2805, 0.6442, 0.8259], ["O", 0.5492, 0.2227, 0.3225], ["O", 0.6777, 0.548, 0.3651], ["O", 0.6582, 0.8681, 0.756], ["Ga", 0.462, 0.592, 0.117], ["Ga", 0.1558, 0.0552, 0.8163], ["O", 0.5086, 0.5445, 0.9705], ["O", 0.1556, 0.8044, 0.9343], ["Ga", 0.114, 0.488, 0.4544], ["Ta", 0.9717, 0.6673, 0.5894], ["Ga", 0.2176, 0.3783, 0.8665], ["Ga", 0.1317, 0.6251, 0.7928], ["O", 0.5638, 0.6434, 0.5436], ["Ta", 0.758, 0.9309, 0.3395], ["O", 0.1865, 0.9137, 0.1528], ["O", 0.5622, 0.8918, 0.0729]]}, "run_times": ["r²SCAN and HSE06 on the channel's crystal in our DFT code (8 atoms): 52 s on 16 vCPUs (AMD EPYC).", "melt, quench and vibrations of the glass with PET-MAD, 6 runs (119 atoms): 1,304 to 4,100 s each on 4 vCPUs (AMD EPYC, Intel Xeon).", "r²SCAN relaxation of the glass in our DFT code, 6 runs (119 atoms): 457 to 924 s each on 16 vCPUs (AMD EPYC, Intel Xeon).", "levels of the glass in our DFT code, once with HSE06 and twice with dielectric-dependent PBE0, 6 runs (119 atoms): 410 to 1,255 s each on 16 vCPUs (AMD EPYC, Intel Xeon).", "melt and quench of the insulator on the channel with PET-MAD, 10 runs (273 atoms): 651 to 1,798 s each on 16 vCPUs (AMD EPYC, Intel Xeon).", "r²SCAN relaxation of the stack in our DFT code, 10 runs (273 atoms): 315 to 764 s each on 16 vCPUs (AMD EPYC, Intel Xeon)."]}